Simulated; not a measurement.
{"formula": "LiBa4Sb3O12", "space_group": "Im-3m", "property": "elastic stiffness", "method": {"name": "r²SCAN, from the stresses under strains of about 1% with the atoms relaxed, at 0 K", "program": "dft", "known_error": "In our tests of r²SCAN on semiconductors and insulators without moments, the bulk modulus was typically 6% from the measured one (167 crystals), and the shear modulus 4%, mostly too high (57)."}, "notes": ["The constants are the independent ones, in Voigt's notation.", "The first three moduli are a polycrystal's, as Hill's means of Reuss's and Voigt's bounds, and they give the sound speeds and the Debye temperature. The hydrostatic bulk modulus is a single crystal's, in the limit of zero pressure. The minimum conductivity is Cahill's estimate of what vibrations alone would carry in the same solid fully disordered, at high temperature, and isn't the crystal's.", "An elastically stable crystal can still have unstable vibrations.", "The values leave out spin–orbit coupling.", "The remaining notes are on the crystal's structure and ground state.", "The gap in r²SCAN is typically 20 to 30% too narrow, by our tests."], "values": {"bulk_modulus_GPa": 119, "shear_modulus_GPa": 79.4, "young_modulus_GPa": 195, "poisson_ratio": 0.23, "elastically_stable": true, "elastic_constants_GPa": {"C11": 208, "C12": 73.8, "C44": 88.8}, "density_g_per_cm3": 6.61, "hydrostatic_bulk_modulus_GPa": 119, "bulk_modulus_bounds_GPa": [119, 119], "shear_modulus_bounds_GPa": [78.7, 80.2], "universal_anisotropy_index": 0.09, "bulk_over_shear_modulus": 1.49, "young_moduli_along_x_y_z_GPa": [170, 170, 170], "linear_compressibilities_along_x_y_z_per_TPa": [2.81, 2.81, 2.81], "longitudinal_sound_speed_km_per_s": 5.83, "transverse_sound_speed_km_per_s": 3.47, "mean_sound_speed_km_per_s": 3.84, "debye_temperature_K": 474, "minimum_lattice_thermal_conductivity_W_per_m_K": 1.2}, "structure": {"cell": {"a": 8.239}, "sites": [["Li", "2a", 0, 0, 0], ["Ba", "8c", 0.25, 0.25, 0.25], ["Sb", "6b", 0, 0.5, 0.5], ["O", "12d", 0.25, 0, 0.5], ["O", "12e", 0.269, 0, 0]], "relaxed_in": "r²SCAN", "starting_structure": "a calculated one from the Materials Project"}, "ground_state": {"method": "r²SCAN", "program": "dft", "energy_above_hull_meV_per_atom": 0, "magnetic_order": "none"}, "run_times": {"this_property": ["r²SCAN relaxation in a fixed cell for the elastic constants, 2 runs (20 atoms, 4×4×4 k-mesh, 4 steps): 13 to 14 s each on 16 vCPUs (AMD EPYC).", "r²SCAN relaxation in a fixed cell for the elastic constants (20 atoms, 4×4×4 k-mesh, 1 step): 12 s on 4 vCPUs (AMD EPYC).", "Together these used 8.0 vCPU-minutes."]}}